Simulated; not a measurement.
{"formula": "Ag2V4O11", "space_group": "C2/m", "property": "vacancy", "of": {"defect": "O vacancy", "charge": 0}, "method": {"name": "r²SCAN supercell, relaxed in a fixed cell", "program": "dft", "known_error": "In 25 pure metals the vacancy's energy was 0.3 eV from the measured one on average and up to 1.1 eV off, and O's in twelve oxides 0.8 eV and up to 1.9; no alloy or metallic compound was checked, and of magnetic compounds only two oxides, whose O vacancies were 0.3 and 0.9 eV too high."}, "notes": ["Only the neutral defect was calculated, though in a crystal with a gap a charged one may cost less.", "An element's sites are numbered in the order in which the structure lists them.", "The remaining notes are on the crystal's structure and ground state.", "r²SCAN puts Cu's and Ag's filled d levels too high, so such a compound's gap is typically 0.8 to 1.5 eV too narrow, and can close."], "caution": "Some of these results are doubtful; see the notes after them.", "values": {"formation_energy_with_its_atom_put_in_its_element_eV": null, "element_as": null, "change_of_net_moment_muB": null}, "structure": {"cell": {"a": 15.271, "b": 3.542, "c": 9.449, "beta": 127.24}, "sites": [["Ag", "4i", 0.1172, 0, 0.7261], ["V", "4i", 0.1461, 0, 0.15], ["V", "4i", 0.3663, 0, 0.5776], ["O", "2a", 0, 0, 0], ["O", "4i", 0.1652, 0, 0.4092], ["O", "4i", 0.1782, 0, 0.0172], ["O", "4i", 0.3187, 0, 0.3584], ["O", "4i", 0.3465, 0, 0.7819], ["O", "4i", 0.5005, 0, 0.3119]], "relaxed_in": "r²SCAN", "starting_structure": "a measured one from the Crystallography Open Database"}, "ground_state": {"method": "r²SCAN", "program": "dft", "energy_above_hull_meV_per_atom": 4, "magnetic_order": "none"}, "notes_on_the_results": {"notes": ["Those differ slightly, which adds to the error of any difference between the runs, and can by itself fail a check.", "Its energy isn't settled. Of the 58 atoms over 5.1 Å away, it moves 1 by more than the 0.5 Å that is allowed. The largest such move is O's 0.53 Å, so the supercell may be too small for it, or the crystal unstable. In a supercell of 102 atoms that repeats every 10.1 Å, the calculation gave 2.01 eV for the vacancy on O4, against O₂ molecules. That is after 0.43 eV was taken off, by an estimate, for electrons or holes that crowd the bands. A lone vacancy's energy in this crystal may be very different, so nothing here counts as a value. A learned potential (PET-OMat) gave DFT its first guess."]}, "run_times": {"this_property": ["The learned potential PET-OMat, relaxations of a supercell with a vacancy (101 atoms, 6 defect positions): 6.5 min on 16 vCPUs (AMD EPYC).", "r²SCAN relaxation in a fixed cell, 6 runs (101 atoms, 8 k-points): from 7 s (9 steps) to 10 s (spin-polarised, 10 steps) on one H100 GPU, summing to 52 s.", "r²SCAN relaxation in a fixed cell, 11 runs (8 k-points): from 80 s (101 atoms, 12 steps) to 4.0 min (101 atoms, spin-polarised, 13 steps) on 16 vCPUs (AMD EPYC), summing to 25 min.", "r²SCAN single point, 15 runs: from 7 s (17 atoms, 48 k-points) to 12 min (101 atoms, 8 k-points, spin-polarised) on 4 vCPUs, summing to 67 min.", "r²SCAN single point, 9 runs (101 atoms): from 45 s (8 k-points, spin-polarised) to 3.7 min (36 k-points) on 16 vCPUs, summing to 16 min.", "r²SCAN single point, 3 runs (101 atoms, 8 k-points, spin-polarised): 5 to 6 s each on one H100 GPU, summing to 17 s.", "r²SCAN single point (101 atoms, 8 k-points, spin-polarised): 18 s on one H100 GPU.", "Together these used 17 vCPU-hours and 87 s of an H100.", "Its runs, timed or not, include those on the perfect crystal, but not any shared ones behind its element's energy."]}}